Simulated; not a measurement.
{"formula": "Ti4AgIn5", "space_group": "P4/mmm", "property": "plasma frequency and Fermi velocity", "method": {"name": "r²SCAN", "program": "The DFT code and BoltzTraP2 26.3.1", "known_error": "In our tests on 28 metals, its plasma frequencies missed the measured ones by 13% in the median and were mostly too high, most of all in the magnets Fe and FeSn, at 1.7 and 2.6 times the measured."}, "notes": ["BoltzTraP2 interpolated the bands from 370 irreducible k-points. The sums over the Fermi surface are at 300 K, without spin–orbit coupling. The plasma frequency is Drude's, unscreened. All electrons are taken to have one mean free path λ, which isn't calculated. Correlations that make electrons heavier are left out.", "These are the figures of the magnetic order that is given, and can change much with that order."], "caution": "The crystal's structure or ground state is in some doubt; see the notes after the results.", "structure": {"cell": {"a": 3.004, "c": 21.314}, "sites": [["Ti", "2g", 0, 0, 0.1996], ["Ti", "2g", 0, 0, 0.3994], ["Ag", "1a", 0, 0, 0], ["In", "1d", 0.5, 0.5, 0.5], ["In", "2h", 0.5, 0.5, 0.101], ["In", "2h", 0.5, 0.5, 0.2998]], "relaxed_in": "r²SCAN", "starting_structure": "a calculated one from the Alexandria database"}, "values": {"plasma_frequency_eV": 2.71, "rms_fermi_velocity_1e5_m_per_s": 3.03, "resistivity_times_mean_free_path_1e-16_ohm_m2": 22.4, "lowest_plasma_frequency_eV": 1.34, "highest_plasma_frequency_eV": 3.18, "resistivity_times_mean_free_path_along_best_axis_1e-16_ohm_m2": 16.8, "resistivity_times_mean_free_path_along_worst_axis_1e-16_ohm_m2": 66.8}, "ground_state": {"method": "r²SCAN", "program": "dft", "energy_above_hull_meV_per_atom": 27, "magnetic_order": "antiferromagnetic"}, "repeats": [{"of": "a sum over the Fermi surface", "report": ["It gave no result. The electrons did not reach self-consistency."]}], "notes_on_the_results": {"notes": ["The plasma frequency is 3.18 eV in the ab plane and 1.34 along c, with a root mean square of 2.71. On their own k-mesh, these sums have 0.59 states per eV and atom at the Fermi level.", "The resistivity times λ is 16.8 × 10⁻¹⁶ Ω m² in the ab plane and 66.8 along c, with a harmonic mean of 22.4.", "The remaining notes are on the crystal's structure and ground state.", "Only some starts reach its moments, and DFT often gives such a metal moments that the real one lacks, so this one's may not be real."]}, "run_times": {"this_property": ["r²SCAN single point with band energies, 7 runs (20 atoms, 256 k-points, spin-polarised): from 20 s (bands at 35 k-points) to 2.8 min (bands at 320 k-points) on 16 vCPUs (AMD EPYC), summing to 12 min.", "BoltzTraP2, band interpolation and Boltzmann transport, 4 runs (20 atoms, 24 bands): from 4 s (35 irreducible k-points) to 7 s (370 irreducible k-points) on 4 vCPUs (AMD EPYC), summing to 19 s.", "Together these used 3.2 vCPU-hours."]}}